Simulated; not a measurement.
{"formula": "ScAu2In", "space_group": "Fm-3m", "property": "plasma frequency and Fermi velocity", "method": {"name": "r²SCAN", "program": "The DFT code and BoltzTraP2 26.3.1", "known_error": "In our tests on 28 metals, its plasma frequencies missed the measured ones by 13% in the median and were mostly too high, most of all in the magnets Fe and FeSn, at 1.7 and 2.6 times the measured."}, "notes": ["BoltzTraP2 interpolated the bands from 220 irreducible k-points. The sums over the Fermi surface are at 300 K, without spin–orbit coupling. The plasma frequency is Drude's, unscreened. All electrons are taken to have one mean free path λ, which isn't calculated. Correlations that make electrons heavier are left out."], "values": {"plasma_frequency_eV": 6.22, "rms_fermi_velocity_1e5_m_per_s": 8.06, "resistivity_times_mean_free_path_1e-16_ohm_m2": 11.1}, "structure": {"cell": {"a": 6.738}, "sites": [["Sc", "4a", 0, 0, 0], ["Au", "8c", 0.25, 0.25, 0.25], ["In", "4b", 0.5, 0.5, 0.5]], "relaxed_in": "r²SCAN", "starting_structure": "a measured one from the Crystallography Open Database"}, "ground_state": {"method": "r²SCAN", "program": "dft", "energy_above_hull_meV_per_atom": 17, "magnetic_order": "none"}, "run_times": {"this_property": ["r²SCAN single point with band energies, 5 runs (4 atoms, 8×8×8 k-mesh): from 4 s (bands at 45 k-points) to 8 s (bands at 320 k-points) on 4 vCPUs, summing to 32 s.", "BoltzTraP2, band interpolation and Boltzmann transport, 3 runs (4 atoms, 4 bands): from 8 s (45 irreducible k-points) to 10 s (220 irreducible k-points) on 4 vCPUs (AMD EPYC), summing to 26 s.", "Together these used 3.9 vCPU-minutes."]}}